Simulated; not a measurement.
{"formula": "Ca2In9Ga", "space_group": "P4/mmm", "property": "Bader charges", "method": {"name": "r²SCAN, with Bader's analysis of the density", "program": "our DFT code", "known_error": "In our tests on over 100 crystals, our DFT code's and VASP's mean charges of an element differed by 0.01 e in the median, and by about 0.3 e at most, in perchlorates, where our DFT code's match a calculation with all the electrons."}, "notes": ["Sites are numbered by element in the order of the structure's list, and are given only where an element's atoms differ by 0.05 e or more.", "A Bader charge is not an oxidation state: in a salt it's usually smaller, and in an alloy it also counts how the atoms share the space.", "Our own script averages the atoms' charges, and gives any maximum of the density on a bond between two like atoms of a non-metal or metalloid to those atoms.", "Electrons between the atoms, as in an electride, count as an atom's unless the density has a maximum there."], "values": {"mean_charges_e": {"Ca": 1.3, "In": -0.27, "Ga": -0.14}, "charges_of_unlike_sites_e": {"In1": -0.03, "In2": -0.44, "In3": -0.43, "In4": -0.17}, "mean_basin_volumes_Å3": {"Ca": 14.7, "In": 28.1, "Ga": 22.3}}, "structure": {"cell": {"a": 4.655, "c": 14.036}, "sites": [["Ca", "2g", 0, 0, 0.3294], ["In", "1c", 0.5, 0.5, 0], ["In", "2e", 0, 0.5, 0.5], ["In", "2h", 0.5, 0.5, 0.3379], ["In", "4i", 0, 0.5, 0.1579], ["Ga", "1a", 0, 0, 0]], "relaxed_in": "r²SCAN", "starting_structure": "a calculated one from the Alexandria database"}, "ground_state": {"method": "r²SCAN", "program": "our DFT code", "energy_above_hull_meV_per_atom": 68, "magnetic_order": "none"}, "run_times": {"this_property": ["Our DFT code, r²SCAN single point with Bader charges (12 atoms, 288 k-points): 57 s on 4 vCPUs (Intel Xeon)."]}}